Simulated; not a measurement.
{"formula": "VFeBeAl", "space_group": "F-43m", "property": "effective masses", "method": {"name": "r²SCAN without spin–orbit coupling or phonons, as the bare bands' conductivity masses, averaged over each edge's carriers at 300 K", "program": "The DFT code and BoltzTraP2 26.3.1", "known_error": "We have no test on the edges of a gap that may lie between d levels, whose masses depend strongly on the functional."}, "notes": ["The distance to the next band is the least at one k-point, among the states within 0.1 eV of the edge.", "The remaining notes are on the crystal's structure and ground state.", "r²SCAN puts the magnetic metals Cr, Fe and Co too low in energy beside many of their compounds, so one that has been made can seem unstable, most of all where that element is among its competing phases.", "In an intermetallic compound, boride, carbide or silicide of a transition metal, the gap in r²SCAN can be too wide as well as too narrow."], "values": {"electron_mass_mₑ": 1.0, "electron_density_of_states_mass_mₑ": 2.1, "effective_density_of_conduction_states_at_300_K_per_cm3": 7.8e+19, "conduction_bottom_at": "X", "distance_to_the_next_conduction_band_eV": 0.37, "hole_mass_mₑ": 0.75, "hole_density_of_states_mass_mₑ": 4.3, "effective_density_of_valence_states_at_300_K_per_cm3": 2.2e+20, "valence_top_at": "L", "distance_to_the_next_valence_band_eV": 0.0}, "structure": {"cell": {"a": 5.618}, "sites": [["V", "4a", 0, 0, 0], ["Fe", "4c", 0.25, 0.25, 0.25], ["Be", "4d", 0.75, 0.75, 0.75], ["Al", "4b", 0.5, 0.5, 0.5]], "relaxed_in": "r²SCAN", "starting_structure": "a calculated one from the Open Quantum Materials Database"}, "ground_state": {"method": "r²SCAN", "program": "dft", "energy_above_hull_meV_per_atom": 57, "magnetic_order": "none"}, "notes_on_the_results": {"notes": ["Two bands meet at the valence top, to within 5 meV."]}, "run_times": {"this_property": ["r²SCAN single point with band energies, 6 runs (4 atoms, 8×8×8 k-mesh): from 5 s (bands at 56 k-points) to 10 s (bands at 320 k-points) on 4 vCPUs (Intel Xeon), summing to 44 s.", "BoltzTraP2, band interpolation and Boltzmann transport (4 atoms, 4 bands, 517 irreducible k-points): 40 s on 4 vCPUs (AMD EPYC).", "Together these used 5.6 vCPU-minutes."]}}